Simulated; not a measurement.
{"formula": "CsCeSnS4", "space_group": "P2_1/m", "property": "refractive index and optical absorption", "method": {"name": "r²SCAN+rVV10 by independent particles, moved to HSE06's gap, without excitons, local fields, phonons or spin–orbit coupling", "program": "dft", "known_error": "We have no test on magnets, and in our tests on 54 other crystals with direct gaps over 1.2 eV, it missed the refractive index measured below the gap by 3% on average."}, "notes": ["Spin–orbit coupling, which is left out, splits a partly filled f shell, and may change the gap and this spectrum markedly.", "The onsets share the error of HSE06's gap. We have no test on such magnets, and in our tests on 44 magnetic insulators of 3d metals HSE06 missed the measured gap by 0.7 eV on average.", "The remaining notes are on the crystal's structure and ground state.", "r²SCAN leaves the 4f electron of trivalent Ce at the Fermi level, which can make an insulator a metal. A partly filled 4f shell has several states in r²SCAN, and a calculation can end in one that is up to 0.1 eV per atom above the lowest.", "r²SCAN+rVV10 can choose the wrong magnetic order, or give one to a crystal that really has none."], "caution": "Some of these results are doubtful; see the notes after them.", "structure": {"cell": {"a": 6.83, "b": 6.879, "c": 9.438, "beta": 108.36}, "sites": [["Cs", "2e", 0.246, 0.25, 0.4418], ["Ce", "2e", 0.2712, 0.25, 0.9457], ["Sn", "2e", 0.7236, 0.25, 0.8302], ["S", "2e", 0.9267, 0.25, 0.669], ["S", "2e", 0.9471, 0.25, 0.0812], ["S", "4f", 0.4838, 0.5134, 0.7983]], "relaxed_in": "r²SCAN+rVV10", "starting_structure": "a calculated one from the Alexandria database"}, "values": {"refractive_index_at_long_wavelengths": 2.04, "electronic_permittivity": 4.16, "refractive_index_at_589_nm": 2.09, "refractive_index_at_589_nm_by_polarisation": {"at 31° from c": 2.05, "along b": 2.08, "at 12° from a": 2.14}, "birefringence_at_long_wavelengths": 0.078, "birefringence_at_589_nm": 0.09, "abbe_number": 28, "onset_of_direct_absorption_at_1_per_μm_eV": 3.38, "onset_above_band_gap_eV": 0.27, "onset_of_direct_absorption_at_10_per_μm_eV": 5.33, "direct_absorption_at_589_nm_per_μm": 0, "efficiency_of_an_ideal_solar_cell_0.5_μm_thick_by_direct_absorption_percent": 0.7}, "ground_state": {"method": "r²SCAN+rVV10", "program": "dft", "energy_above_hull_meV_per_atom": 20, "magnetic_order": "antiferromagnetic"}, "notes_on_the_results": {"notes": ["Every transition is moved up by 2.29 eV, which makes the least direct gap 3.29 eV, as in HSE06. The band gap in HSE06 is 3.11 eV, and without phonons nothing is absorbed between the two.", "The transition across r²SCAN+rVV10's least direct gap is forbidden or nearly so: its Kane energy 2|p|²/m is under 0.01 eV. The first transition at that point whose mean Kane energy is 1 eV or more lies 2.76 eV higher.", "Some polarisation reaches 1 per μm at 3.33 eV, but from 3.45 to 3.66 eV none does, and only at 4.82 eV do they all. The first polarisation lies at 30° from a and the last at 34° from c, 64° apart. In between, the strongest absorption falls back to 0.00 per μm, at 3.56 eV.", "Up to 10 eV, the mean ε₂, smoothed by 0.1 eV, has peaks of 4.4 at 6.6 eV, 8.5 at 8.6 eV and 7.7 at 9.3 eV.", "Sunlight (AM1.5G) offers 1.3 mA/cm² above the band gap of 3.11 eV, of which a film 500 nm thick on a mirror, with no reflection at its front, absorbs 0.3 by direct transitions. With only the radiative loss of a perfect absorber with that gap, a film's efficiency would be 0.7%. That is as uncertain as the absorption near the edge.", "The shift exceeds the gap that it corrects, so the strength of the absorption near the edge is uncertain. Where that absorption is strong, the index is uncertain too, even at long wavelengths. In a magnet one shift for all transitions is crude, and those within an ion's own shell, which colour many such crystals, are missing. r²SCAN+rVV10 misplaces the f levels of Ce, so the transitions from or to them are unreliable.", "A weaker band lies below the main absorption, and the onset at 1 per μm may be either's.", "The remaining notes are on the crystal's structure and ground state.", "Beside the open 4f shell of trivalent Ce, the gap in r²SCAN+rVV10 usually opens at the 4f levels, and one of this size was typically a third of HSE06's in our tests."]}, "run_times": {"this_property": ["HSE06 single point with band energies, with its SCF unconverged, 2 runs (28 atoms, 12 k-points, bands at 8 k-points, spin-polarised): 4.5 to 6.0 min each on 32 vCPUs (Intel Xeon).", "PBEsol+U single point, 2 runs (28 atoms, 6 k-points, spin-polarised): 58 s to 19 min each on 4 vCPUs (Intel Xeon).", "PBEsol+U search for the lowest filling of the orbitals (28 atoms, 6 k-points, spin-polarised, light settings): 4.5 min on 4 vCPUs (Intel Xeon).", "HSE06 single point with band energies (28 atoms, 12 k-points, bands at 8 k-points, spin-polarised): 29 min on 32 vCPUs (Intel Xeon).", "r²SCAN+rVV10 single point with independent-particle optics, with its SCF unconverged, 2 runs (28 atoms, 48 k-points, 195 empty bands, spin-polarised): 15 to 24 min each on 16 vCPUs (Intel Xeon).", "r²SCAN+rVV10 single point with independent-particle optics (28 atoms, 48 k-points, 195 empty bands, k·p interpolation between the k-points, spin-polarised): 94 min on 32 vCPUs (Intel Xeon).", "r²SCAN+rVV10 single point with independent-particle optics (28 atoms, 48 k-points, 1 k-point for the optics, 92 empty bands, spin-polarised): 36 min on 16 vCPUs (Intel Xeon).", "Together these used 93 vCPU-hours."]}}